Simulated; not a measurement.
{"series": "surface segregation, as the face changes (dopant: Be; its sublattice: cation sites; crystal: InP; cover: none)", "what_changes": "the face", "about": "These values are gathered from the members' own records, and the series may have further members that aren't given here. A pair of members is compared in the methods that have both. The methods disagree on it if two put it in opposite orders, each by more than any stated margin, and it's otherwise too close to tell if one is within that margin. Signs are counted likewise. A percentage is null where the mean size is within the margin. Agreement between methods doesn't show that they're right.", "quantities": [{"quantity": "the segregation energy from a deep layer to the lowest site in the outermost layer of the atoms that it replaces, with any cover left in place, in eV", "methods_and_checks": ["Plane-wave PAW DFT on slabs in the DFT code, with no zero-point terms. The structures were relaxed with r²SCAN+rVV10, and any other method is a single point on those. This sort of step missed our check against measurements. Against 6 measured segregation enthalpies on Si(001) and Ge(001), r²SCAN+rVV10 was off by 0.29 eV on average (53% of their mean size), and too low in 4. On the same structures the error was 0.30 eV (53%) in HSE06-D3(BJ), 0.26 eV (47%) in rev-vdW-DF2, 0.28 eV (51%) in RPBE. Of 9 differences over 0.3 eV between those cases, r²SCAN+rVV10 had the right sign in 8, and was off by 0.39 eV (72%) on average. The references are all one laboratory's, from growth that may not have reached equilibrium, and no compound was checked. RPBE has no dispersion term, so can put a state that dispersion binds, as it does a large adsorbed molecule, far too high. The methods' agreement is therefore also counted without it. "], "members": [{"member": "(001)-2×4 with mixed dimers", "note": "Its own record lists a doubt.", "r²SCAN+rVV10": 0.69, "HSE06-D3(BJ)": 0.73, "rev-vdW-DF2": 0.81, "RPBE": 0.67}, {"member": "(110)", "note": "Its own record lists a doubt. The program warned of one of its states in HSE06-D3(BJ).", "r²SCAN+rVV10": -0.19, "HSE06-D3(BJ)": -0.4, "rev-vdW-DF2": 0.14, "RPBE": 0.07}], "agreement": {"margin": 0.03, "all methods but RPBE": {"on_each_member's_sign": {"agree": 1, "disagree": 1}, "on_each_pair's_order": {"agree": 1, "disagree": 0}}, "all methods": {"on_each_member's_sign": {"agree": 1, "disagree": 1}, "on_each_pair's_order": {"agree": 1, "disagree": 0}}, "HSE06-D3(BJ) against r²SCAN+rVV10": {"on_each_member's_sign": {"agree": 2, "disagree": 0}, "on_each_pair's_order": {"agree": 1, "disagree": 0}, "mean_difference": -0.085, "mean_absolute_difference_as_percent_of_the_mean_size": 28.4, "mean_absolute_difference_in_changes_between_members_as_percent_of_their_mean_size": 28.4}, "rev-vdW-DF2 against r²SCAN+rVV10": {"on_each_member's_sign": {"agree": 1, "disagree": 1}, "on_each_pair's_order": {"agree": 1, "disagree": 0}, "mean_difference": 0.225, "mean_absolute_difference_as_percent_of_the_mean_size": 51.1, "mean_absolute_difference_in_changes_between_members_as_percent_of_their_mean_size": 23.9}, "RPBE against r²SCAN+rVV10": {"on_each_member's_sign": {"agree": 1, "disagree": 1}, "on_each_pair's_order": {"agree": 1, "disagree": 0}, "mean_difference": 0.12, "mean_absolute_difference_as_percent_of_the_mean_size": 31.8, "mean_absolute_difference_in_changes_between_members_as_percent_of_their_mean_size": 31.8}}}, {"quantity": "the segregation energy from a deep layer to the lowest site in the second outermost layer of the atoms that it replaces, with any cover left in place, in eV", "methods_and_checks": ["Plane-wave PAW DFT on slabs in the DFT code, with no zero-point terms. The structures were relaxed with r²SCAN+rVV10, and any other method is a single point on those. This sort of step missed our check against measurements. Against 6 measured segregation enthalpies on Si(001) and Ge(001), r²SCAN+rVV10 was off by 0.29 eV on average (53% of their mean size), and too low in 4. On the same structures the error was 0.30 eV (53%) in HSE06-D3(BJ), 0.26 eV (47%) in rev-vdW-DF2, 0.28 eV (51%) in RPBE. Of 9 differences over 0.3 eV between those cases, r²SCAN+rVV10 had the right sign in 8, and was off by 0.39 eV (72%) on average. The references are all one laboratory's, from growth that may not have reached equilibrium, and no compound was checked. RPBE has no dispersion term, so can put a state that dispersion binds, as it does a large adsorbed molecule, far too high. The methods' agreement is therefore also counted without it. "], "members": [{"member": "(001)-2×4 with mixed dimers", "note": "Its own record lists a doubt.", "r²SCAN+rVV10": -0.02, "HSE06-D3(BJ)": 0.02, "rev-vdW-DF2": 0.09, "RPBE": -0.05}, {"member": "(110)", "note": "Its own record lists a doubt. The program warned of one of its states in HSE06-D3(BJ).", "r²SCAN+rVV10": -0.13, "HSE06-D3(BJ)": -0.41, "rev-vdW-DF2": 0.08, "RPBE": 0.06}], "agreement": {"margin": 0.03, "all methods but RPBE": {"on_each_member's_sign": {"agree": 0, "disagree": 1, "too_close_to_tell": 1}, "on_each_pair's_order": {"agree": 0, "disagree": 0, "too_close_to_tell": 1}}, "all methods": {"on_each_member's_sign": {"agree": 0, "disagree": 2}, "on_each_pair's_order": {"agree": 0, "disagree": 1}}, "HSE06-D3(BJ) against r²SCAN+rVV10": {"on_each_member's_sign": {"agree": 1, "disagree": 0, "too_close_to_tell": 1}, "on_each_pair's_order": {"agree": 1, "disagree": 0}, "mean_difference": -0.12, "mean_absolute_difference_as_percent_of_the_mean_size": 213.3, "mean_absolute_difference_in_changes_between_members_as_percent_of_their_mean_size": 290.9}, "rev-vdW-DF2 against r²SCAN+rVV10": {"on_each_member's_sign": {"agree": 0, "disagree": 1, "too_close_to_tell": 1}, "on_each_pair's_order": {"agree": 0, "disagree": 0, "too_close_to_tell": 1}, "mean_difference": 0.16, "mean_absolute_difference_as_percent_of_the_mean_size": 213.3, "mean_absolute_difference_in_changes_between_members_as_percent_of_their_mean_size": 90.9}, "RPBE against r²SCAN+rVV10": {"on_each_member's_sign": {"agree": 0, "disagree": 1, "too_close_to_tell": 1}, "on_each_pair's_order": {"agree": 0, "disagree": 1}, "mean_difference": 0.08, "mean_absolute_difference_as_percent_of_the_mean_size": 146.7, "mean_absolute_difference_in_changes_between_members_as_percent_of_their_mean_size": 200.0}}}]}